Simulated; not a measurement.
{"series": "F as an interstitial at the interfaces of RuAl (CsCl type)", "what_changes": "the other material or the faces that meet", "about": "These values are gathered from the members' own records, and the series may have further members that aren't given here. A pair of members is compared in the methods that have both. The methods disagree on it if two put it in opposite orders, each by more than any stated margin, and it's otherwise too close to tell if one is within that margin. Signs are counted likewise. A percentage is null where the mean size is within the margin. Agreement between methods doesn't show that they're right.", "quantities": [{"quantity": "segregation energy, in eV: the guest's lowest form at the interface less its lowest in the bulk, so negative where it's bound", "methods_and_checks": [{"for": ["coincidence interface of RuAl(110) with N-terminated TiN(111)", "coincidence interface of RuAl(110) with Si-terminated 3C-SiC(111)", "coincidence interface of RuAl(110) with Ti-terminated TiN(111)", "coincidence interface of RuAl(110) with Ti(0001)", "coincidence interface of RuAl(110) with Ta-terminated WC-type TaN(0001)", "metastable form of the coincidence interface of RuAl(110) with O-terminated α-quartz SiO2(0001)", "coincidence interface of RuAl(110) with O-terminated α-quartz SiO2(0001)"], "about": "r²SCAN relaxations, from a learned potential's search, with the other methods as single points on those structures, scaled to their own lattices. They're at 0 K, with one guest in a small periodic cell. A guest is kept to its named sort of site, in the bulk too, though it may prefer another. In our tests on 6 cases at interfaces, twice the area moved the lowest segregation energy by 0.04 eV on average (8% of the mean size, and at most 0.11 eV), and the change in the work of separation by 0.07 eV on average (8% of the mean size, and at most 0.18 eV). Harder searches on other potentials found a form over 0.05 eV lower, in the bulk or at the interface, in none of 20 random cases, and on the faces in 4 of 20. None of those tests had a compound wire or SiO2. An added guest in a conducting compound has many forms. Too few measurements could be compared to pass or fail our segregation energies at interfaces. Against the only one, a loosely measured enthalpy at Al's interface with Al₂O₃, r²SCAN bound the guest too weakly, by 57% of the measured size."}, {"for": ["coincidence interface of RuAl(110) with hcp Co(0001)"], "about": "A guest is kept to its named sort of site, in the bulk too, though it may prefer another. In our tests on 6 cases at interfaces, twice the area moved the lowest segregation energy by 0.04 eV on average (8% of the mean size, and at most 0.11 eV), and the change in the work of separation by 0.07 eV on average (8% of the mean size, and at most 0.18 eV). Harder searches on other potentials found a form over 0.05 eV lower, in the bulk or at the interface, in none of 20 random cases, and on the faces in 4 of 20. None of those tests had a compound wire or SiO2. An added guest in a conducting compound has many forms. Too few measurements could be compared to pass or fail our segregation energies at interfaces. Against the only one, a loosely measured enthalpy at Al's interface with Al₂O₃, r²SCAN bound the guest too weakly, by 57% of the measured size."}], "members": [{"member": "coincidence interface of RuAl(110) with N-terminated TiN(111)", "note": "A form at the interface that relaxed about 1.4 eV lower isn't counted, since in it the materials mixed.", "r²SCAN": -1.7, "PBEsol": -1.87, "RPBE": -1.62}, {"member": "coincidence interface of RuAl(110) with Si-terminated 3C-SiC(111)", "note": "In r²SCAN, at the interface, the cell without the guest is magnetic, which may be an artefact.", "r²SCAN": -3.12, "PBEsol": -2.94, "RPBE": -2.86}, {"member": "coincidence interface of RuAl(110) with hcp Co(0001)"}, {"member": "coincidence interface of RuAl(110) with Ti-terminated TiN(111)", "r²SCAN": -3.18, "PBEsol": -3.16, "RPBE": -2.96}, {"member": "coincidence interface of RuAl(110) with Ti(0001)", "note": "A form at the interface that relaxed about 0.6 eV lower isn't counted, since in it the guest had moved into a grain. In its lowest form at the interface the guest has slipped into or just under the first layer of the Ti, and deeper places there may be lower still.", "r²SCAN": -4.07, "PBEsol": -4.19, "RPBE": -3.77}, {"member": "coincidence interface of RuAl(110) with Ta-terminated WC-type TaN(0001)", "r²SCAN": -2.09, "PBEsol": -2.06, "RPBE": -1.96}, {"member": "metastable form of the coincidence interface of RuAl(110) with O-terminated α-quartz SiO2(0001)", "note": "The clean interface is only metastable. In r²SCAN, at the interface, the final single point has forces of up to 0.31 eV/Å, so the form may lie somewhat lower. In r²SCAN and RPBE, at the interface, the cell without the guest is magnetic, which may be an artefact.", "r²SCAN": -5.26, "PBEsol": -5.21, "RPBE": -5.07}, {"member": "coincidence interface of RuAl(110) with O-terminated α-quartz SiO2(0001)", "note": "In r²SCAN, at the interface, the final single point has forces of up to 0.25 eV/Å, so the form may lie somewhat lower. In r²SCAN and RPBE, at the interface, the cell without the guest is magnetic, which may be an artefact.", "r²SCAN": -5.14, "PBEsol": -5.09, "RPBE": -4.94}]}, {"quantity": "change in the ideal work of separation, in eV for each guest, when the interface is parted into two free faces, with the guest on the face of the wire", "methods_and_checks": [{"for": ["coincidence interface of RuAl(110) with N-terminated TiN(111)", "coincidence interface of RuAl(110) with Si-terminated 3C-SiC(111)", "coincidence interface of RuAl(110) with Ti-terminated TiN(111)", "coincidence interface of RuAl(110) with Ti(0001)", "coincidence interface of RuAl(110) with Ta-terminated WC-type TaN(0001)", "metastable form of the coincidence interface of RuAl(110) with O-terminated α-quartz SiO2(0001)", "coincidence interface of RuAl(110) with O-terminated α-quartz SiO2(0001)"], "about": "r²SCAN relaxations, from a learned potential's search, with the other methods as single points on those structures, scaled to their own lattices. They're at 0 K, with one guest in a small periodic cell. A guest is kept to its named sort of site, in the bulk too, though it may prefer another. In our tests on 6 cases at interfaces, twice the area moved the lowest segregation energy by 0.04 eV on average (8% of the mean size, and at most 0.11 eV), and the change in the work of separation by 0.07 eV on average (8% of the mean size, and at most 0.18 eV). Harder searches on other potentials found a form over 0.05 eV lower, in the bulk or at the interface, in none of 20 random cases, and on the faces in 4 of 20. None of those tests had a compound wire or SiO2. An added guest in a conducting compound has many forms. This sort missed its lab check, of the sign of a guest's effect on adhesion. With the guest in the lowest form that counted on either face, r²SCAN (in some cases r²SCAN+rVV10) had the right sign in 12 of 13 cases where it lowers a measured adhesion, and in 6 of 11 where it raises one (3 of 11 before we found values on oxides' faces unsound, and stopped counting them). With the guest kept on the wire's face those were 9 of 13 and 9 of 11. Most of the measurements are loose, and a bare face can be far more reactive than a real one."}, {"for": ["coincidence interface of RuAl(110) with hcp Co(0001)"], "about": "A guest is kept to its named sort of site, in the bulk too, though it may prefer another. In our tests on 6 cases at interfaces, twice the area moved the lowest segregation energy by 0.04 eV on average (8% of the mean size, and at most 0.11 eV), and the change in the work of separation by 0.07 eV on average (8% of the mean size, and at most 0.18 eV). Harder searches on other potentials found a form over 0.05 eV lower, in the bulk or at the interface, in none of 20 random cases, and on the faces in 4 of 20. None of those tests had a compound wire or SiO2. An added guest in a conducting compound has many forms. This sort missed its lab check, of the sign of a guest's effect on adhesion. With the guest in the lowest form that counted on either face, r²SCAN (in some cases r²SCAN+rVV10) had the right sign in 12 of 13 cases where it lowers a measured adhesion, and in 6 of 11 where it raises one (3 of 11 before we found values on oxides' faces unsound, and stopped counting them). With the guest kept on the wire's face those were 9 of 13 and 9 of 11. Most of the measurements are loose, and a bare face can be far more reactive than a real one."}], "members": [{"member": "coincidence interface of RuAl(110) with N-terminated TiN(111)", "note": "A form at the interface that relaxed about 1.4 eV lower isn't counted, since in it the materials mixed. In r²SCAN, on the faces, the cell without the guest is magnetic, which may be an artefact.", "r²SCAN": -2.8, "PBEsol": -2.66, "RPBE": -2.86}, {"member": "coincidence interface of RuAl(110) with Si-terminated 3C-SiC(111)", "note": "In r²SCAN, at the interface, the cell without the guest is magnetic, which may be an artefact. In r²SCAN, PBEsol and RPBE, on the faces, the cell without the guest is magnetic, and the guest can change its moments. ", "r²SCAN": -1.3, "PBEsol": -1.44, "RPBE": -1.49}, {"member": "coincidence interface of RuAl(110) with hcp Co(0001)"}, {"member": "coincidence interface of RuAl(110) with Ti-terminated TiN(111)", "note": "In r²SCAN, PBEsol and RPBE, on the faces, the cell without the guest is magnetic, and the guest can change its moments. The clean RuAl parts more easily within itself, so this isn't where the joint would break, and its own atoms may also gain by staying on the other face.", "r²SCAN": -1.29, "PBEsol": -1.33, "RPBE": -1.48}, {"member": "coincidence interface of RuAl(110) with Ti(0001)", "note": "A form at the interface that relaxed about 0.6 eV lower isn't counted, since in it the guest had moved into a grain. In its lowest form at the interface the guest has slipped into or just under the first layer of the Ti, and deeper places there may be lower still. In r²SCAN, PBEsol and RPBE, on the faces, the cell without the guest is magnetic, and the guest can change its moments. The clean RuAl parts more easily within itself, so this isn't where the joint would break, and its own atoms may also gain by staying on the other face.", "r²SCAN": -0.43, "PBEsol": -0.3, "RPBE": -0.67}, {"member": "coincidence interface of RuAl(110) with Ta-terminated WC-type TaN(0001)", "note": "In r²SCAN, on the faces, the program questioned a state or an energy (lower_state_not_reached). In r²SCAN, on the faces, the cell without the guest is magnetic, which may be an artefact. The clean RuAl parts more easily within itself, so this isn't where the joint would break, and its own atoms may also gain by staying on the other face.", "r²SCAN": -2.42, "PBEsol": -2.47, "RPBE": -2.52}, {"member": "metastable form of the coincidence interface of RuAl(110) with O-terminated α-quartz SiO2(0001)", "note": "The clean interface is only metastable. In r²SCAN, at the interface, the final single point has forces of up to 0.31 eV/Å, so the form may lie somewhat lower. In r²SCAN and RPBE, at the interface, the cell without the guest is magnetic, which may be an artefact. Relaxed again without the guest, the host of the form on the RuAl ends in another form, 0.18 eV below the clean parted cell in r²SCAN. The guest's energies there count from that host. If it takes that form only once the guest has gone, they're too high by as much. In r²SCAN, PBEsol and RPBE, on the faces, the cell without the guest is magnetic, and the guest can change its moments. The clean RuAl parts more easily within itself, so this isn't where the joint would break, and its own atoms may also gain by staying on the other face. So its faces are metastable, and the value of a guest that disturbs them is unsure by up to about 2.1 eV. The bare oxygen-rich face is far more reactive than a real one, and the lowest way of pairing its oxygens wasn't searched for.", "r²SCAN": -0.85, "PBEsol": -0.88, "RPBE": -1.09}, {"member": "coincidence interface of RuAl(110) with O-terminated α-quartz SiO2(0001)", "note": "In r²SCAN, at the interface, the final single point has forces of up to 0.25 eV/Å, so the form may lie somewhat lower. In r²SCAN and RPBE, at the interface, the cell without the guest is magnetic, which may be an artefact. In r²SCAN and RPBE, on the faces, the cell without the guest is magnetic, which may be an artefact. The clean RuAl parts more easily within itself, so this isn't where the joint would break, and its own atoms may also gain by staying on the other face. So its faces are metastable, and the value of a guest that disturbs them is unsure by up to about 1.3 eV. The bare oxygen-rich face is far more reactive than a real one, and the lowest way of pairing its oxygens wasn't searched for.", "r²SCAN": -1.05, "PBEsol": -1.05, "RPBE": -1.16}]}, {"quantity": "change in the ideal work of separation, in eV for each guest, when the interface is parted into two free faces, with the guest on the face of the other material", "methods_and_checks": [{"for": ["coincidence interface of RuAl(110) with N-terminated TiN(111)", "coincidence interface of RuAl(110) with Si-terminated 3C-SiC(111)", "coincidence interface of RuAl(110) with Ti-terminated TiN(111)", "coincidence interface of RuAl(110) with Ti(0001)", "coincidence interface of RuAl(110) with Ta-terminated WC-type TaN(0001)"], "about": "r²SCAN relaxations, from a learned potential's search, with the other methods as single points on those structures, scaled to their own lattices. They're at 0 K, with one guest in a small periodic cell. A guest is kept to its named sort of site, in the bulk too, though it may prefer another. In our tests on 6 cases at interfaces, twice the area moved the lowest segregation energy by 0.04 eV on average (8% of the mean size, and at most 0.11 eV), and the change in the work of separation by 0.07 eV on average (8% of the mean size, and at most 0.18 eV). Harder searches on other potentials found a form over 0.05 eV lower, in the bulk or at the interface, in none of 20 random cases, and on the faces in 4 of 20. None of those tests had a compound wire or SiO2. An added guest in a conducting compound has many forms. This sort missed its lab check, of the sign of a guest's effect on adhesion. With the guest in the lowest form that counted on either face, r²SCAN (in some cases r²SCAN+rVV10) had the right sign in 12 of 13 cases where it lowers a measured adhesion, and in 6 of 11 where it raises one (3 of 11 before we found values on oxides' faces unsound, and stopped counting them). With the guest kept on the wire's face those were 9 of 13 and 9 of 11. Most of the measurements are loose, and a bare face can be far more reactive than a real one."}, {"for": ["coincidence interface of RuAl(110) with hcp Co(0001)"], "about": "A guest is kept to its named sort of site, in the bulk too, though it may prefer another. In our tests on 6 cases at interfaces, twice the area moved the lowest segregation energy by 0.04 eV on average (8% of the mean size, and at most 0.11 eV), and the change in the work of separation by 0.07 eV on average (8% of the mean size, and at most 0.18 eV). Harder searches on other potentials found a form over 0.05 eV lower, in the bulk or at the interface, in none of 20 random cases, and on the faces in 4 of 20. None of those tests had a compound wire or SiO2. An added guest in a conducting compound has many forms. This sort missed its lab check, of the sign of a guest's effect on adhesion. With the guest in the lowest form that counted on either face, r²SCAN (in some cases r²SCAN+rVV10) had the right sign in 12 of 13 cases where it lowers a measured adhesion, and in 6 of 11 where it raises one (3 of 11 before we found values on oxides' faces unsound, and stopped counting them). With the guest kept on the wire's face those were 9 of 13 and 9 of 11. Most of the measurements are loose, and a bare face can be far more reactive than a real one."}], "members": [{"member": "coincidence interface of RuAl(110) with N-terminated TiN(111)", "note": "A form at the interface that relaxed about 1.4 eV lower isn't counted, since in it the materials mixed. In r²SCAN, on the faces, the cell without the guest is magnetic, which may be an artefact.", "r²SCAN": -3.11, "PBEsol": -2.61, "RPBE": -3.36}, {"member": "coincidence interface of RuAl(110) with Si-terminated 3C-SiC(111)", "note": "In r²SCAN, at the interface, the cell without the guest is magnetic, which may be an artefact. In r²SCAN, PBEsol and RPBE, on the faces, the cell without the guest is magnetic, and the guest can change its moments. ", "r²SCAN": -3.39, "PBEsol": -3.62, "RPBE": -3.63}, {"member": "coincidence interface of RuAl(110) with hcp Co(0001)"}, {"member": "coincidence interface of RuAl(110) with Ti-terminated TiN(111)", "note": "In r²SCAN, PBEsol and RPBE, on the faces, the cell without the guest is magnetic, and the guest can change its moments. The clean RuAl parts more easily within itself, so this isn't where the joint would break, and its own atoms may also gain by staying on the other face.", "r²SCAN": -3.16, "PBEsol": -3.21, "RPBE": -3.26}, {"member": "coincidence interface of RuAl(110) with Ti(0001)", "note": "A form at the interface that relaxed about 0.6 eV lower isn't counted, since in it the guest had moved into a grain. In its lowest form at the interface the guest has slipped into or just under the first layer of the Ti, and deeper places there may be lower still. In r²SCAN, PBEsol and RPBE, on the faces, the cell without the guest is magnetic, and the guest can change its moments. The clean RuAl parts more easily within itself, so this isn't where the joint would break, and its own atoms may also gain by staying on the other face.", "r²SCAN": -2.37, "PBEsol": -2.37, "RPBE": -2.57}, {"member": "coincidence interface of RuAl(110) with Ta-terminated WC-type TaN(0001)", "note": "In r²SCAN, on the faces, the program questioned a state or an energy (lower_state_not_reached). In r²SCAN, on the faces, the cell without the guest is magnetic, which may be an artefact. The clean RuAl parts more easily within itself, so this isn't where the joint would break, and its own atoms may also gain by staying on the other face.", "r²SCAN": -3.94, "PBEsol": -3.94, "RPBE": -3.85}]}]}